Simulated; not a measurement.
{"series": "Capture at the (+2/+1) level of O_i in Hf₀.₅Zr₀.₅O₂ in hafnia's polar orthorhombic form, with Hf and Zr in alternate (001) planes, alone and with a neighbouring defect", "what_changes": "the neighbour", "about": "These values are gathered from the members' own records, and the series may have further members that aren't given here. A pair of members is compared in the methods that have both. The methods disagree on it if two put it in opposite orders, each by more than any stated margin, and it's otherwise too close to tell if one is within that margin. Signs are counted likewise. A percentage is null where the mean size is within the margin. Agreement between methods doesn't show that they're right.", "quantities": [{"quantity": "the level above the valence band, in eV", "methods_and_checks": ["DFT, in supercells of 120 to 224 sites, with the screened hybrid HSE06, r²SCAN with 1/ε∞ of exact exchange (DD-r²SCAN), the middle-range hybrid HISS and plain r²SCAN. Each has its own band edges and its own curves, along the line between the two charges' minima. A small v is a vacancy. HSE06's levels passed their lab check, missing 55 measured ones, mostly in Si, Ge and GaN, by 0.13 eV on average (10% of the gap), while HISS's and r²SCAN's failed it. HSE06's differences within a host missed by 0.14 eV, nearly their own mean size, its only three in oxides were about 0.4 eV too shallow, and no gate oxide or silicon nitride was checked."], "members": [{"member": "H_i–O_i", "note": "Its own record has further notes. ", "HSE06": 0.72, "DD-r²SCAN": 1.03, "HISS": 1.16, "r²SCAN": 0.05}, {"member": "F_O–O_i", "note": "It lies on site 2 of O's 4 kinds (2 Hf and 1 Zr at a mean 2.11 Å in the crystal). Its own record has further notes. ", "HSE06": 0.67, "DD-r²SCAN": 0.98, "HISS": 1.1, "r²SCAN": 0.02}, {"member": "Ta_Hf–O_i", "note": "+2 is never the stable charge. Its own record has further notes. It's outside the gap in r²SCAN.", "HSE06": 0.61, "DD-r²SCAN": 0.92, "HISS": 1.03, "r²SCAN": -0.03}], "agreement": {"margin": 0.03, "all methods": {"on_each_member's_sign": {"agree": 1, "disagree": 0, "too_close_to_tell": 2}, "on_each_pair's_order": {"agree": 2, "disagree": 0, "too_close_to_tell": 1}}, "DD-r²SCAN against HSE06": {"on_each_member's_sign": {"agree": 3, "disagree": 0}, "on_each_pair's_order": {"agree": 3, "disagree": 0}, "mean_difference": 0.31, "mean_absolute_difference_as_percent_of_the_mean_size": 46.5, "mean_absolute_difference_in_changes_between_members_as_percent_of_their_mean_size": 0.0}, "HISS against HSE06": {"on_each_member's_sign": {"agree": 3, "disagree": 0}, "on_each_pair's_order": {"agree": 3, "disagree": 0}, "mean_difference": 0.43, "mean_absolute_difference_as_percent_of_the_mean_size": 64.5, "mean_absolute_difference_in_changes_between_members_as_percent_of_their_mean_size": 18.2}, "r²SCAN against HSE06": {"on_each_member's_sign": {"agree": 1, "disagree": 0, "too_close_to_tell": 2}, "on_each_pair's_order": {"agree": 2, "disagree": 0, "too_close_to_tell": 1}, "mean_difference": -0.653, "mean_absolute_difference_as_percent_of_the_mean_size": 98.0, "mean_absolute_difference_in_changes_between_members_as_percent_of_their_mean_size": 27.3}}}, {"quantity": "the mean of the two charges' relaxation energies, in eV", "methods_and_checks": ["DFT, in supercells of 120 to 224 sites, with the screened hybrid HSE06, r²SCAN with 1/ε∞ of exact exchange (DD-r²SCAN), the middle-range hybrid HISS and plain r²SCAN. Each has its own band edges and its own curves, along the line between the two charges' minima. A small v is a vacancy. These missed their lab check: 20 in HSE06, mostly in GaN, were too large by 0.17 eV on average (53% of their mean), as an offset and not a factor, though changes within a host were good to 28%."], "members": [{"member": "H_i–O_i", "note": "Its own record has further notes. HSE06's and r²SCAN's rest on an extended curve.", "HSE06": 1.27, "DD-r²SCAN": 1.29, "HISS": 1.46, "r²SCAN": 0.98}, {"member": "F_O–O_i", "note": "It lies on site 2 of O's 4 kinds (2 Hf and 1 Zr at a mean 2.11 Å in the crystal). Its own record has further notes. HSE06's, DD-r²SCAN's and r²SCAN's rest on an extended curve.", "HSE06": 1.33, "DD-r²SCAN": 1.38, "HISS": 1.52, "r²SCAN": 0.99}, {"member": "Ta_Hf–O_i", "note": "+2 is never the stable charge. Its own record has further notes. HSE06's and r²SCAN's rest on an extended curve.", "HSE06": 1.2, "DD-r²SCAN": 1.22, "HISS": 1.4, "r²SCAN": 0.85}], "agreement": {"margin": 0.03, "all methods": {"on_each_member's_sign": {"agree": 3, "disagree": 0}, "on_each_pair's_order": {"agree": 2, "disagree": 0, "too_close_to_tell": 1}}, "DD-r²SCAN against HSE06": {"on_each_member's_sign": {"agree": 3, "disagree": 0}, "on_each_pair's_order": {"agree": 3, "disagree": 0}, "mean_difference": 0.03, "mean_absolute_difference_as_percent_of_the_mean_size": 2.4, "mean_absolute_difference_in_changes_between_members_as_percent_of_their_mean_size": 23.1}, "HISS against HSE06": {"on_each_member's_sign": {"agree": 3, "disagree": 0}, "on_each_pair's_order": {"agree": 3, "disagree": 0}, "mean_difference": 0.193, "mean_absolute_difference_as_percent_of_the_mean_size": 15.3, "mean_absolute_difference_in_changes_between_members_as_percent_of_their_mean_size": 7.7}, "r²SCAN against HSE06": {"on_each_member's_sign": {"agree": 3, "disagree": 0}, "on_each_pair's_order": {"agree": 2, "disagree": 0, "too_close_to_tell": 1}, "mean_difference": -0.327, "mean_absolute_difference_as_percent_of_the_mean_size": 25.8, "mean_absolute_difference_in_changes_between_members_as_percent_of_their_mean_size": 46.2}}}, {"quantity": "the classical barrier to capturing a hole, in eV, where the level is in the gap and the curves give one under 2.5", "methods_and_checks": ["DFT, in supercells of 120 to 224 sites, with the screened hybrid HSE06, r²SCAN with 1/ε∞ of exact exchange (DD-r²SCAN), the middle-range hybrid HISS and plain r²SCAN. Each has its own band edges and its own curves, along the line between the two charges' minima. A small v is a vacancy. These missed their lab check: half of 16 in HSE06 were 0.12 to 2.3 eV where the measured activation energy is under 0.09, so a high one doesn't show that the real capture is slow."], "members": [{"member": "H_i–O_i", "note": "Its own record has further notes. HSE06's and r²SCAN's rest on an extended curve.", "HSE06": 0.05, "DD-r²SCAN": 0.01, "HISS": 0.01}, {"member": "F_O–O_i", "note": "It lies on site 2 of O's 4 kinds (2 Hf and 1 Zr at a mean 2.11 Å in the crystal). Its own record has further notes. HSE06's, DD-r²SCAN's and r²SCAN's rest on an extended curve.", "HSE06": 0.07, "DD-r²SCAN": 0.02, "HISS": 0.03}, {"member": "Ta_Hf–O_i", "note": "+2 is never the stable charge. Its own record has further notes. HSE06's rests on an extended curve.", "HSE06": 0.06, "DD-r²SCAN": 0.01, "HISS": 0.02}]}]}